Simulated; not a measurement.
{"formula": "Ti2Fe3Pt4", "space_group": "C2/m", "property": "relaxed structure and formation energy", "method": {"name": "r²SCAN", "program": "dft", "known_error": "On magnetic metals in our tests, it missed measured formation enthalpies by 0.08 eV per atom and volumes by 2% on average. Its competing phases and elements may have used any of our builds. Put on one zero, their energies agreed within 0.13 meV per atom in nine of ten, but about one magnetic run in fifty ended in another state."}, "notes": ["A learned potential took the relaxation's first steps, and DFT finished it. No distortion of lower symmetry was looked for, except any that an order of spins or orbitals brings, so the crystal may be unstable against one.", "The values with spin–orbit coupling rest on a further run, with no atom moved and the spins started along c. All the others leave it out.", "The hull is built from a list of measured and predicted phases of these elements, in the same method. Most of those were relaxed by a learned potential and then loosely by DFT, which in a few left the potential's cell as it was.", "In our tests the cohesive energies of 22 transition metals missed by 0.4 eV per atom on average, and a compound carries its elements' errors in proportion.", "The states at the Fermi level are averaged over about 0.1 eV.", "A label such as Fe1 counts that element's sites, in the structure's order.", "The formation energy is relative to ω-Ti (lower in r²SCAN than its usual form), ferromagnetic bcc Fe and fcc Pt.", "Our list of phases has no other structure of this formula, so none was compared.", "r²SCAN puts the magnetic metals Cr, Fe and Co too low in energy beside many of their compounds, so one that has been made can seem unstable, most of all where that element is among its competing phases. In our tests, the formation energies of CoSb, Co₂P, Zr₂Co, HfCo₂, FeGe, FeSi and Cr₃Si lay about 0.1 to 0.2 eV per atom above measured ones, but those of Pt's alloys with Cr or Fe (CrPt₃, FePt, FePt₃ and Fe₃Pt) lay about as far below.", "r²SCAN can give a metal moments that are too large, or that the real one lacks, and can choose the wrong order."], "structure": {"cell": {"a": 8.61, "b": 3.825, "c": 8.166, "beta": 106.58}, "sites": [["Ti", "4i", 0.3363, 0, 0.7823], ["Fe", "2a", 0, 0, 0], ["Fe", "4i", 0.3355, 0, 0.4494], ["Pt", "4i", 0.0053, 0, 0.3346], ["Pt", "4i", 0.3314, 0, 0.1133]], "relaxed_in": "r²SCAN", "before_relaxation": {"source": "a calculated one from the Alexandria database", "space_group": "C2/m", "cell": {"a": 8.638, "b": 3.852, "c": 8.172, "beta": 107.52}, "sites": [["Ti", "4i", 0.3341, 0, 0.7807], ["Fe", "2a", 0, 0, 0], ["Fe", "4i", 0.3364, 0, 0.4505], ["Pt", "4i", 0.0075, 0, 0.3355], ["Pt", "4i", 0.3321, 0, 0.1133]]}}, "values": {"formation_energy_eV_per_atom": -0.613, "energy_above_hull_meV_per_atom": 76, "cohesive_energy_eV_per_atom": 5.73, "band_gap_eV": 0.0, "states_at_fermi_level_per_eV_per_atom": 0.6, "unenhanced_sommerfeld_coefficient_mJ_per_K2_per_mol_of_atoms": 1.4, "density_g_per_cm3": 13.45, "volume_Å3_per_atom": 14.32, "magnetic_order": "ferromagnetic", "kind_of_order_is_decided_in_this_method": true, "net_moment_μB_per_formula_unit": 8.57, "formation_energy_with_spin_orbit_eV_per_atom": -0.604, "band_gap_with_spin_orbit_eV": 0.0, "states_at_fermi_level_with_spin_orbit_per_eV_per_atom": 0.59, "dimensions_of_bonding": 3, "is_polar": false, "nearest_neighbours_Å": {"Fe–Fe": 2.68, "Ti–Pt": 2.68, "Ti–Fe": 2.72}, "neighbours": {"Ti": "7 Pt at 2.68 to 2.82 Å and 5 Fe (3 at 2.72 and 2 at 2.80 Å) [cuboctahedron]", "Fe1": "4 Ti at 2.72 Å and 8 Pt (6 at 2.72 and 2 at 2.74 Å) [cuboctahedron]", "Fe2": "3 Fe (2 at 2.68 and 1 at 2.72 Å), 6 Pt (2 at 2.70 and 4 at 2.73 Å) and 3 Ti (1 at 2.72 and 2 at 2.80 Å) [cuboctahedron]", "Pt1": "3 Ti (2 at 2.68 and 1 at 2.82 Å), 6 Fe (2 at 2.70, 1 at 2.72 and 3 at 2.73 Å) and 3 Pt (1 at 2.73 and 2 at 2.76 Å) [cuboctahedron]", "Pt2": "4 Ti (2 at 2.68, 1 at 2.72 and 1 at 2.74 Å), 4 Fe (2 at 2.72, 1 at 2.73 and 1 at 2.74 Å) and 4 Pt (2 at 2.75 and 2 at 2.76 Å) [cuboctahedron]"}, "shortest_distances_of_other_pairs_Å": {"Ti–Ti": 3.82}, "lowest_mixture_of_other_formulas": [{"formula": "TiFePt2", "space_group": "I4/mmm", "share_of_atoms": 0.889, "formation_energy_eV_per_atom": -0.775, "structure_is_from": "Alexandria"}, {"formula": "Fe", "share_of_atoms": 0.111}], "energy_above_that_mixture_meV_per_atom": 76}, "run_times": {"relaxation_and_ground_state": ["The learned potential PET-OMat, first guess at the structure, which DFT may not use (9 atoms): 11 s on 4 vCPUs (AMD EPYC).", "r²SCAN single point (9 atoms, 72 k-points, spin-polarised): 26 s on 4 vCPUs (AMD EPYC).", "r²SCAN single point (9 atoms, 384 k-points, spin-polarised, light settings): 20 s on 16 vCPUs (AMD EPYC).", "r²SCAN relaxation, 4 runs (spin-polarised): from 15 s (9 atoms, 300 k-points, 6 steps) to 1.9 min (36 atoms, 96 k-points, 7 steps) on 16 vCPUs (AMD EPYC), summing to 3.7 min.", "r²SCAN single point (9 atoms, 384 k-points, light settings): 18 s on 4 vCPUs (AMD EPYC).", "r²SCAN single point, 19 runs (spin-polarised): from 10 s (9 atoms, 384 k-points, light settings) to 1.7 min (36 atoms, 198 k-points) on 16 vCPUs (AMD EPYC), summing to 8.5 min.", "r²SCAN single point with band energies (9 atoms, 675 k-points, bands at 467 k-points, spin-polarised): 49 s on 16 vCPUs (AMD EPYC).", "r²SCAN single point with density of states (9 atoms, 144 k-points, 1,152-point k-mesh for the density of states, spin-polarised): 22 s on 16 vCPUs (AMD EPYC).", "r²SCAN+SOC single point with density of states (9 atoms, 144 k-points, 1,152-point k-mesh for the density of states): 50 s on 16 vCPUs (AMD EPYC).", "Together these used 3.9 vCPU-hours."]}}